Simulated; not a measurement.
{"formula": "La2ScPt4Ga3", "space_group": "P-4m2", "property": "orbital make-up of the electronic states", "method": {"name": "r²SCAN, with Löwdin's projections of the states", "program": "our DFT code", "known_error": "In our tests on 61 crystals, our DFT code and VASP agreed within 0.05 eV on a centre and 1 point on a share nine times in ten, but another choice of orbitals often changes a share by 10 to 60% of itself, and typically moves a centre by 0.1 eV, or by 0.3 for an early metal's d and 0.7 for a metal's p."}, "notes": ["Our DFT code projects the states on free atoms' orbitals, made orthogonal by Löwdin's method, and our own script averages over energy, so counts and shares are approximate.", "A shell's centre is the mean energy of the middle 80% of its filled states, over all its element's atoms, and its marks are the means around their 10% and 90% points. Its count includes its share of the bonds, so a formally empty shell has one too.", "Energies are from the Fermi level, and states are counted down to −12 eV, or −17 for La 5d, Sc 3d, Ga 4s and Ga 4p. A shell may have gaps between its marks, so its centre is a mean and needn't be a level. Weight in a distant band can pull a mark far out, and the centre too.", "Densities of states are of both spins, and are converged to about 5%, except beside narrow peaks and in dips. Those at the Fermi level are averaged over about 0.1 eV, so beside a steep edge they take in its tail.", "The rest of the states lies in shells that aren't named, such as most elements' outer s, or in no orbital, as between the atoms. Most metals' empty p shells aren't projected on, so their neighbours' counts and shares take in part of that weight.", "The d shells of La and Sc are wide enough to take in part of the neighbours' states, so their weight in the filled states and at the Fermi level can be too high.", "The f shell of La is empty in the free atom, so its count is mixed in from other states, and its weight in the filled states and at the Fermi level depends much on the projection.", "These states are calculated without spin–orbit coupling, which would split Pt 5d."], "structure": {"cell": {"a": 4.233, "c": 11.194}, "sites": [["La", "2g", 0, 0.5, 0.2611], ["Sc", "1a", 0, 0, 0], ["Pt", "1c", 0.5, 0.5, 0.5], ["Pt", "1d", 0, 0, 0.5], ["Pt", "2g", 0, 0.5, 0.8522], ["Ga", "1b", 0.5, 0.5, 0], ["Ga", "2g", 0, 0.5, 0.6254]], "relaxed_in": "r²SCAN", "starting_structure": "a calculated one from the Alexandria database"}, "values": {"filled_shells": {"La 5d": {"electrons_per_atom": 2.1, "centre_eV": -2.71, "lower_mark_eV": -6.6, "upper_mark_eV": -0.3}, "La 4f": {"electrons_per_atom": 0.2, "centre_eV": -2.21, "lower_mark_eV": -4.7, "upper_mark_eV": -0.2}, "Sc 3d": {"electrons_per_atom": 1.8, "centre_eV": -2.47, "lower_mark_eV": -5.2, "upper_mark_eV": -0.2}, "Pt 5d": {"electrons_per_atom": 8.9, "centre_eV": -3.74, "lower_mark_eV": -5.2, "upper_mark_eV": -2.4}, "Ga 4s": {"electrons_per_atom": 1.2, "centre_eV": -6.94, "lower_mark_eV": -8.7, "upper_mark_eV": -1.8}, "Ga 4p": {"electrons_per_atom": 2.3, "centre_eV": -3.14, "lower_mark_eV": -5.7, "upper_mark_eV": -0.4}}, "states_at_the_fermi_level_per_eV_per_atom": 0.61, "mean_states_per_eV_per_atom_in_ranges_from_the_fermi_level": {"−1.5 to 0 eV": 0.46, "−0.3 to 0 eV": 0.58, "0 to 0.3 eV": 0.65, "0 to 1.5 eV": 0.61}, "shares_at_the_fermi_level_percent": {"La 5d": 26, "Pt 5d": 25, "Ga 4p": 24, "Sc 3d": 11, "La 4f": 3, "Ga 4s": 2, "the rest": 10}, "states_at_the_fermi_level_per_eV_per_atom_of_its_element": {"La 5d": 0.79, "La 4f": 0.096, "Sc 3d": 0.66, "Pt 5d": 0.38, "Ga 4s": 0.042, "Ga 4p": 0.48}}, "ground_state": {"method": "r²SCAN", "program": "our DFT code", "energy_above_hull_meV_per_atom": 40, "magnetic_order": "none"}, "notes_on_the_results": {"notes": ["Within 1.5 eV of the Fermi level the density of states, per eV and atom and averaged over about 0.1 eV, is highest (1.11) at +0.50 eV. It stays above half of that from −0.28 to +0.72 eV. Within 1.5 eV of the Fermi level it is lowest (0.24) at the lower end of that range."]}, "run_times": {"this_property": ["Our DFT code, r²SCAN single point with density of states (10 atoms, 324 k-points, 1,536-point k-mesh for the density of states): 45 s on 16 vCPUs (AMD EPYC)."]}}